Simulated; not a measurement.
{"formula": "Cu2B2SeS3", "space_group": "C2", "property": "point defect", "of": {"defect": "F on Se's site"}, "method": {"name": "HSE06 supercell at one k-point, with the atoms held where r²SCAN left them after a search in PBEsol, and corrected for its size", "program": "VASP 6.6.1, with our DFT code for the band gap and the permittivities, and pydefect 0.10.1 for the correction", "known_error": "Twenty donors' levels were 0.13 eV from measured ones on average, but the eight deeper than 0.1 eV were 0.3 off and the worst 1.2."}, "notes": ["Charges from +1 to −3 were calculated, in a supercell of 64 atoms whose images lie 10.2 Å apart. There, at one mean-value k-point, away from Γ, VASP relaxed 20 defect structures with PBEsol, and then, with r²SCAN, the best at each charge that the defect held. A relaxation stops, often at its first step in the second functional, once it is predicted to gain under 4 meV more in the first or 8 meV in the second, and that gain is counted. One that runs out of steps may have up to 50 meV left. The size correction (after Kumagai and Oba) uses a static permittivity of 9.2 to 9.5 by axis.", "Only the nearest neighbours are listed, so longer bonds may be left out.", "The remaining notes are on the crystal's structure and ground state.", "r²SCAN puts Cu's and Ag's filled d levels too high, so such a compound's gap is typically 0.6 to 1.1 eV too narrow, and can close."], "caution": "Some of these results are doubtful; see the notes after them.", "values": {"host_band_gap_eV": 2.57, "stable_charges": [1, 0, -1, -2], "transition_levels": [{"charges": "+1/0", "above_valence_band_eV": 1.52, "below_conduction_band_eV": 1.05}, {"charges": "0/-1", "above_valence_band_eV": 1.85, "below_conduction_band_eV": 0.72}, {"charges": "-1/-2", "above_valence_band_eV": 2.56, "below_conduction_band_eV": 0.01}]}, "structure": {"cell": {"a": 10.436, "b": 5.014, "c": 5.116, "beta": 118.37}, "sites": [["Cu", "4c", 0.1335, 0, 0.8728], ["B", "4c", 0.1283, 0.5226, 0.3879], ["Se", "2a", 0, 0.3104, 0], ["S", "2b", 0, 0.7168, 0.5], ["S", "4c", 0.2499, 0.7674, 0.3059]], "relaxed_in": "r²SCAN", "starting_structure": "a calculated one from the Open Quantum Materials Database"}, "ground_state": {"method": "r²SCAN", "program": "our DFT code", "energy_above_hull_meV_per_atom": 21, "magnetic_order": "none"}, "notes_on_the_results": {"notes": ["VASP then ran HSE06 on five of the defect's structures and on the perfect cell, with the atoms held. Those are the states that were stable in r²SCAN or might become so, and the hybrid hasn't tested any other charge. The valence-band top is the perfect cell's highest level, moved by r²SCAN's step from its k-point to the true top, and the gap of 2.6 eV is HSE06's by our DFT code.", "As the Fermi level rises through the gap, the defect's charge goes from +1 to 0, then −1, then −2. (+1/0) lies 1.52 eV above the valence-band top and 1.05 eV below the conduction-band bottom. (0/−1) lies 1.85 eV above the valence-band top and 0.72 eV below the conduction-band bottom. (−1/−2) lies 2.56 eV above the valence-band top and 0.01 eV below the conduction-band bottom.", "Counting from the valence-band top, the study from r²SCAN's energies, in the same gap, has (+1/0) at 1.53 eV; (0/−1) at 1.82 eV; (−1/−2) at 2.39 eV; (−2/−3) at 2.51 eV.", "At a charge of +1, it has 1 B at 1.38 Å, where Se had 2 B at 2.08 Å and 2 Cu at 2.38 Å (of which 2 Cu are now 2.91 to 2.97 Å away and 1 B is now 3.10 Å away), and lies 0.7 Å off the site. At a charge of 0, with one unpaired electron and 62% of the atoms' spin on one B, it has 1 B at 1.38 Å, where Se had 2 B at 2.08 Å and 2 Cu at 2.38 Å (of which 2 Cu are now 2.90 Å away and 1 B is now 2.91 Å away), and lies 0.7 Å off the site. At a charge of −1, it has 1 B at 1.38 Å and 2 Cu at 2.31 to 2.51 Å, where Se had 2 B at 2.08 Å and 2 Cu at 2.38 Å (of which 1 B is now 2.86 Å away), and lies 1.0 Å off the site, and 2 Cu atoms have moved 1.2 to 1.5 Å off their sites. At a charge of −2, with one unpaired electron and 40% of the atoms' spin on one B, it has 1 B at 1.37 Å and 1 Cu at 2.25 Å, where Se had 2 B at 2.08 Å and 2 Cu at 2.38 Å (of which 1 Cu is now 2.72 Å away and 1 B is now 2.78 Å away), and lies 1.0 Å off the site, and one Cu atom has moved 1.5 Å towards the defect's site.", "That near the conduction-band bottom, and at so high a charge, (−1/−2) may not lie in the gap at all, given the error of the correction for the cell's size.", "HSE06 often makes so wide a gap too narrow, by a few tenths of an eV or, in the widest, by over 2 eV, so levels may lie further from one edge or both than is given, and one just inside the true gap may be missed."]}, "run_times": {"this_property": ["Our DFT code, r²SCAN single point (8 atoms, 75 k-points): 9 s on 4 vCPUs (AMD EPYC).", "Our DFT code, HSE06 single point with band energies (8 atoms, 75 k-points, bands at 3 k-points): 45 s on 16 vCPUs (AMD EPYC).", "Our DFT code, r²SCAN single point with band energies (8 atoms, 180 k-points, bands at 4 k-points): 15 s on 4 vCPUs (AMD EPYC).", "Our DFT code, r²SCAN DFPT Γ-point phonons, permittivity and Born charges with their ground state (8 atoms, 128 k-points, further k-points of its own for the field's response): 28 s on 16 vCPUs (AMD EPYC).", "pydefect, finite-size charge corrections, 26 runs: 1 to 3 s each on 4 vCPUs, summing to 61 s.", "Its runs, timed or not, include those on the perfect crystal, and the semilocal search for the defect's structures."]}}